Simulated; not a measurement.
{"formula": "CuGaSe2", "space_group": "I-42d", "property": "relaxed structure and ground state", "method": {"name": "MS2", "program": "VASP 6.6.1", "in_general": "The crystal is relaxed with density functional theory in VASP, a plane-wave PAW code, using MS2, a meta-GGA functional, with spin. DFT starts from a learned potential's guess (PET-MAD or PET-OMat) where that lies near the starting structure, and from the starting structure too where the guess goes far. A few collinear magnetic orders are tried wherever a moment survives, and the relaxation keeps the starting symmetry unless such an order lowers it. All this is at 0 K, for perfectly ordered crystals, without zero-point energy, spin–orbit coupling, a Hubbard U or long-range dispersion forces. VASP gives the energies, forces and stresses, and our own optimiser moves the atoms and the cell, with the stress corrected for the finite cutoff. In our tests, runs on one structure settled in states up to 0.17 eV per atom apart, and volumes were up to 8% too small."}, "structure": {"cell": {"a": 5.592, "c": 11.088}, "sites": [["Cu", "4a", 0, 0, 0], ["Ga", "4b", 0, 0, 0.5], ["Se", "8d", 0.2447, 0.25, 0.125]], "relaxed_in": "MS2", "starting_structure": "a measured one from the Crystallography Open Database", "before_relaxation": {"space_group": "I-42d", "cell": {"a": 5.619, "c": 11.026}, "sites": [["Cu", "4a", 0, 0, 0], ["Ga", "4b", 0, 0, 0.5], ["Se", "8d", 0.2506, 0.25, 0.125]]}}, "values": {"volume_Å3_per_atom": 21.67, "density_g_per_cm3": 5.58, "formation_energy_eV_per_atom": -0.431, "band_gap_eV": 0.38, "least_direct_gap_eV": 0.38, "magnetic_order": "none"}, "measured": ["Measured at 293 K: a = 5.619 Å and c = 11.026 Å (Souilah et al., Journal of Solid State Chemistry, 2010; COD 1563485). The relaxed volume is 0.4% smaller. In the measured cell, the relaxed fractional coordinates put every atom within 0.04 Å of its measured place."], "notes_on_the_results": {"notes": ["Relaxed CuGaSe₂: space group I-42d, 8 atoms in the primitive cell, 21.67 Å³ per atom, 5.58 g/cm³", "Neighbours: Cu has 4 Se at 2.40 Å [CuSe₄ tetrahedron]. Ga has 4 Se at 2.43 Å [GaSe₄ tetrahedron]. Se has 2 Cu at 2.40 Å and 2 Ga at 2.43 Å. The shortest Cu–Cu distance is 3.94 Å, Cu–Ga 3.94 Å and Ga–Ga 3.94 Å.", "Formation energy: −0.431 eV per atom, from fcc Cu (space group Fm-3m), α-Ga (space group Cmce) and trigonal Se (space group P3_121).", "Magnetism: no moments survive from a start with parallel spins.", "Band gap (MS2): 0.38 eV, direct, at Γ."]}, "run_times": {"this_calculation": ["VASP, MS2 single point, 3 runs (8 atoms): from 2.4 min (147 k-points) to 3.6 min (128 k-points) on 4 vCPUs, summing to 8.7 min.", "The learned potential PET-OMat, finite-difference Hessian to precondition DFT's relaxation (8 atoms): 10 s on 4 vCPUs (AMD EPYC).", "VASP, MS2 relaxation (8 atoms, 75 k-points, 3 steps): 5.3 min on 16 vCPUs (AMD EPYC).", "VASP, MS2 single point with band energies (8 atoms, 147 k-points, bands at 96 k-points): 5.7 min on 16 vCPUs (Intel Xeon).", "Together these used 3.5 vCPU-hours."]}}